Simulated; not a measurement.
{"formula": "Sc2Se3", "space_group": "C2/m", "property": "Seebeck coefficient against doping and temperature", "of": {"carriers": "holes"}, "method": {"name": "Boltzmann equation at a constant relaxation time, on r²SCAN's bands with spin–orbit coupling", "program": "The DFT code and BoltzTraP2 26.3.1", "known_error": "In our tests on 18 doped crystals with gaps under 1 eV in r²SCAN, it missed 76 measured coefficients by 24 μV/K in the median, and nine in ten by under 100."}, "notes": ["BoltzTraP2 interpolated the bands from 378 k-points that symmetry leaves distinct, and misses further points near the edges by about 1 meV.", "Each mass is that of one parabolic band with as many holes and the same conductivity or Seebeck coefficient. Those are of the holes alone, and count the undoped crystal's own among them.", "The values without an axis are for grains of all orientations side by side. In so low a symmetry the axes are the conductivity's principal ones, which are found anew at each doping and temperature.", "While one sign of carrier conducts, the coefficient depends on how the relaxation time changes with energy, and not on its length. The second set of values has scattering in proportion to the density of states, which in doped crystals missed measurements by more, nearly always falling short, and sometimes had the wrong sign.", "The highest power factor is sought among the dopings of 10¹⁷ to 10²¹ per cm³ that give the coefficient the carriers' own sign, and leave the Fermi level within 0.5 eV of the gap.", "Doping only moves the Fermi level in the static crystal's bands, which is crude at 10²¹ per cm³. Phonon drag and polarons are left out, and whether the crystal can be so doped or so heated isn't calculated."], "caution": "Some of these results are doubtful; see the notes after them.", "structure": {"cell": {"a": 6.67, "b": 11.542, "c": 6.666, "beta": 109.55}, "sites": [["Sc", "2a", 0, 0, 0], ["Sc", "2d", 0, 0.5, 0.5], ["Sc", "4g", 0, 0.3339, 0], ["Se", "4i", 0.2565, 0, 0.7514], ["Se", "8j", 0.2487, 0.3362, 0.7553]], "relaxed_in": "r²SCAN", "starting_structure": "a calculated one from the Alexandria database"}, "values": {"net_doping_per_cm3": [1e+18, 1e+19, 1e+20, 1e+21], "seebeck_coefficient_microvolt_per_K": {"300 K": [444, 251, 93, 27], "600 K": [537, 342, 161, 56], "900 K": [278, 394, 213, 85]}, "seebeck_coefficient_with_scattering_by_density_of_states_microvolt_per_K": {"300 K": [380, 195, 55, -3], "600 K": [476, 281, 106, 2], "900 K": [363, 330, 147, 15]}, "seebeck_coefficient_by_axis_microvolt_per_K": {"best conducting": {"300 K": [446, 253, 94, 29], "600 K": [540, 344, 164, 61], "900 K": [271, 398, 217, 91]}, "second": {"300 K": [439, 254, 94, 30], "600 K": [540, 345, 164, 61], "900 K": [294, 398, 217, 90]}, "third": {"300 K": [448, 247, 91, 20], "600 K": [532, 337, 156, 44], "900 K": [270, 385, 205, 70]}}, "conductivity_over_relaxation_time_1e18_per_ohm_m_s": {"300 K": [0.059, 0.58, 5.4, 34], "600 K": [0.053, 0.53, 5.0, 34], "900 K": [0.084, 0.48, 4.5, 32]}, "conductivity_over_relaxation_time_by_axis_1e18_per_ohm_m_s": {"best conducting": {"300 K": [0.06, 0.6, 5.6, 38], "600 K": [0.056, 0.55, 5.2, 37], "900 K": [0.088, 0.51, 4.8, 36]}, "second": {"300 K": [0.058, 0.58, 5.4, 37], "600 K": [0.054, 0.53, 5.1, 36], "900 K": [0.085, 0.49, 4.6, 35]}, "third": {"300 K": [0.058, 0.57, 5.1, 28], "600 K": [0.051, 0.5, 4.6, 27], "900 K": [0.079, 0.44, 4.1, 26]}}, "undoped_seebeck_coefficient_microvolt_per_K": {"600 K": -51, "900 K": -48}, "undoped_seebeck_coefficient_with_scattering_by_density_of_states_microvolt_per_K": {"600 K": 247, "900 K": 168}, "undoped_seebeck_coefficient_by_axis_microvolt_per_K": {"best conducting": {"600 K": -125, "900 K": -99}, "second": {"600 K": -54, "900 K": -26}, "third": {"600 K": 41, "900 K": -11}}, "undoped_conductivity_over_relaxation_time_1e18_per_ohm_m_s": {"600 K": 0.0029, "900 K": 0.07}, "undoped_conductivity_over_relaxation_time_by_axis_1e18_per_ohm_m_s": {"best conducting": {"600 K": 0.0031, "900 K": 0.076}, "second": {"600 K": 0.0029, "900 K": 0.07}, "third": {"600 K": 0.0026, "900 K": 0.065}}, "undoped_carriers_of_each_sign_per_cm3": {"600 K": 2.6e+16, "900 K": 7.2e+17}, "fermi_level_below_the_valence_band_top_eV": {"300 K": [-0.06, 0.0, 0.11, 0.4], "600 K": [-0.19, -0.07, 0.08, 0.39], "900 K": [-0.32, -0.16, 0.04, 0.36]}, "conductivity_mass_in_electron_masses": {"300 K": [0.48, 0.48, 0.52, 0.82], "600 K": [0.53, 0.53, 0.57, 0.84], "900 K": [0.59, 0.59, 0.62, 0.87]}, "seebeck_mass_in_electron_masses": {"300 K": [0.68, 0.69, 0.71, 0.9], "600 K": [0.71, 0.71, 0.73, 0.95], "900 K": [0.75, 0.75, 0.77, 0.99]}, "highest_power_factor_over_relaxation_time_1e10_W_per_m_K2_s": {"300 K": 5.0, "600 K": 13, "900 K": 24}, "doping_at_that_power_factor_per_cm3": {"300 K": 5e+19, "600 K": 1e+20, "900 K": 3e+20}, "seebeck_coefficient_at_that_power_factor_microvolt_per_K": {"300 K": 135, "600 K": 138, "900 K": 132}, "gap_of_these_bands_eV": 0.79}, "ground_state": {"method": "r²SCAN", "program": "dft", "energy_above_hull_meV_per_atom": 0, "magnetic_order": "none"}, "notes_on_the_results": {"notes": ["The undoped crystal's own electrons and holes change the coefficient by 10 μV/K or more up to 10¹⁸ per cm³ at 900 K, and the second set's often at heavier doping and lower temperature too. Those values hang on the gap, and on giving electrons and holes the same relaxation time. r²SCAN usually makes a gap too narrow. HSE06 gives these bands a gap of 1.24 eV.", "The bands have a gap of 0.79 eV, against a gap of 0.93 eV without spin–orbit coupling.", "Within 0.3 eV of their top, the valence bands have maxima at Γ (one valley, shared by 2 bands).", "The undoped values hang on the gap, and the coefficient above all on the assumption that electrons and holes have the same relaxation time. At 600 and 900 K the two sets disagree even in its sign, so the bands alone don't settle it. At 600 K they hold only for a perfect crystal, since a real one's defects can outnumber so few carriers. At 300 K the gap is too wide for the sums to give them.", "The remaining notes are on the crystal's structure and ground state.", "At its size, the gap in r²SCAN is typically 20 to 40% too narrow, by our tests, and can be under half the real one."]}, "run_times": {"this_property": ["r²SCAN+SOC single point with band energies, 3 runs (10 atoms, 84 k-points): from 25 s (bands at 55 k-points) to 44 s (bands at 167 k-points) on 16 vCPUs (AMD EPYC), summing to 1.8 min.", "BoltzTraP2, band interpolation and Boltzmann transport (10 atoms, 6 bands, 378 irreducible k-points): 6 s on 4 vCPUs (AMD EPYC).", "BoltzTraP2, band interpolation and search for valleys (10 atoms, 6 bands, 378 irreducible k-points): 4 s on 4 vCPUs (AMD EPYC).", "Together these used 29 vCPU-minutes."]}}